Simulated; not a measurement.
{"formula": "LiTa3O8", "space_group": "C2/c", "property": "phonon spectrum", "method": {"name": "harmonic phonons by finite displacements in r²SCAN", "program": "The DFT code for the forces and phonopy 4.13 for the interpolation, with our own scripts for the force constants and sums", "known_error": "In our tests of r²SCAN on insulators without moments, the highest optical frequency at Γ, without any longitudinal shift, was typically 1.3% from the measured one (91 crystals) and the entropy at 298 K 1.2% (62), with nine in ten within about 6 and 4%, but one soft polar mode was 30% too low."}, "notes": ["The force constants are from frozen waves at 9 distinct wavevectors, on a superlattice that is at least 14 Å across.", "The LO–TO splitting is from Born charges and ε∞ found by perturbation theory with r²SCAN.", "The sums over the modes are given whether or not the crystal survives to each temperature, and leave out anharmonicity and thermal expansion.", "An instability between the calculated wavevectors could be missed, as could a weak one to a uniform strain.", "The Debye temperature is that of a Debye spectrum with the same mean frequency, and can lie far from the usual one, which rests on the sound waves.", "The dispersion's lines are in the reciprocal axes of the conventional cell, and run from Γ up to the wave that doubles the primitive cell. A point with * is interpolated, which is least sure for the lowest branches, and can make a real mode imaginary. At ζ = 0 the longitudinal modes have their shift for that direction.", "Wavevectors q are in the reciprocal axes of the conventional cell. After ≡ comes the shortest equivalent one.", "The values leave out spin–orbit coupling.", "The remaining notes are on the crystal's structure and ground state.", "In a wide-gap oxide of Ti, V, Nb, Ta, Mo or W, the gap in r²SCAN is typically 0 to 15% below the measured edge of absorption, by our tests."], "caution": "The crystal's structure or ground state is in some doubt; see the notes after the results.", "structure": {"cell": {"a": 9.429, "b": 11.566, "c": 5.045, "beta": 90.94}, "sites": [["Li", "4e", 0, 0.1572, 0.25], ["Ta", "4e", 0, 0.6692, 0.25], ["Ta", "8f", 0.2406, 0.0868, 0.7463], ["O", "8f", 0.1166, 0.3219, 0.0754], ["O", "8f", 0.1167, 0.1969, 0.6048], ["O", "8f", 0.1325, 0.4365, 0.5817], ["O", "8f", 0.1461, 0.0491, 0.064]], "relaxed_in": "r²SCAN", "starting_structure": "a measured one from the Crystallography Open Database"}, "values": {"has_imaginary_modes": false, "highest_frequency_cm-1": 915, "optical_frequencies_at_gamma_cm-1": [63, 76, 100, 101, 129, 132, 132, 140, 166, 168, 176, 177, 177, 181, 193, 193, 198, 204, 217, 226, 249, 250, 253, 260, 261, 283, 285, 289, 295, 303, 304, 327, 329, 336, 341, 355, 376, 383, 389, 400, 417, 423, 423, 424, 433, 443, 444, 459, 466, 479, 491, 529, 532, 562, 567, 580, 594, 612, 626, 635, 643, 651, 680, 693, 832, 839, 858, 895, 913], "frequencies_at_zone_boundary_cm-1": {"q = (1/2, 1/2, 0)": [48, 50, 55, 74, 94, 99, 117, 121, 130, 131, 143, 146, 163, 165, 177, 182, 184, 190, 204, 204, 211, 241, 241, 247, 249, 256, 261, 263, 267, 283, 289, 303, 318, 319, 326, 336, 338, 354, 356, 376, 382, 395, 405, 409, 416, 417, 434, 439, 446, 458, 464, 475, 481, 516, 519, 528, 560, 574, 588, 614, 622, 627, 651, 672, 677, 678, 816, 822, 861, 861, 906, 912], "q = (1, 0, 0) ≡ (0, 1, 0)": [55, 55, 87, 91, 97, 98, 115, 122, 129, 136, 141, 152, 166, 174, 177, 179, 182, 186, 204, 205, 224, 225, 235, 245, 249, 263, 268, 269, 277, 277, 282, 284, 310, 312, 323, 338, 348, 363, 374, 380, 384, 391, 393, 399, 414, 418, 431, 448, 450, 454, 463, 484, 494, 501, 526, 557, 559, 580, 583, 619, 625, 641, 658, 663, 670, 676, 786, 842, 852, 869, 911, 913], "q = (1, 0, 1/2)": [63, 63, 80, 80, 99, 99, 124, 124, 139, 139, 150, 150, 166, 166, 179, 179, 182, 182, 218, 218, 235, 235, 247, 247, 253, 253, 262, 262, 275, 275, 302, 302, 317, 317, 335, 335, 339, 339, 366, 366, 390, 390, 405, 405, 409, 409, 430, 430, 449, 449, 468, 468, 491, 491, 522, 522, 562, 562, 598, 598, 620, 620, 645, 645, 690, 690, 824, 824, 848, 848, 907, 907], "q = (1/2, 1/2, 1/2)": [64, 70, 79, 84, 91, 94, 110, 123, 126, 137, 144, 153, 165, 171, 174, 176, 186, 195, 208, 212, 217, 233, 241, 243, 255, 258, 263, 275, 284, 285, 296, 304, 310, 313, 333, 337, 346, 349, 365, 371, 383, 396, 402, 406, 412, 414, 424, 434, 448, 458, 460, 478, 489, 495, 505, 518, 552, 557, 602, 605, 620, 624, 639, 656, 680, 683, 798, 846, 850, 854, 895, 911], "q = (0, 0, 1/2)": [70, 70, 81, 81, 87, 87, 107, 107, 126, 126, 147, 147, 163, 163, 179, 179, 191, 191, 213, 213, 223, 223, 243, 243, 260, 260, 270, 270, 284, 284, 297, 297, 323, 323, 326, 326, 349, 349, 369, 369, 385, 385, 403, 403, 416, 416, 446, 446, 450, 450, 473, 473, 487, 487, 503, 503, 550, 550, 595, 595, 625, 625, 654, 654, 675, 675, 827, 827, 853, 853, 901, 901]}, "dispersion_cm-1": {"(ζ, 0, 0)": {"ζ = 0": [0, 0, 0, 63, 76, 100, 101, 129, 132, 132, 143, 166, 170, 176, 177, 177, 181, 193, 194, 198, 204, 224, 241, 249, 253, 253, 261, 283, 285, 289, 295, 296, 303, 320, 329, 333, 341, 347, 355, 376, 383, 389, 400, 417, 423, 424, 428, 433, 443, 451, 459, 466, 479, 523, 529, 532, 562, 572, 580, 612, 626, 635, 643, 651, 680, 693, 832, 839, 852, 858, 895, 913], "ζ = 1/2*": [47, 53, 69, 69, 91, 102, 105, 120, 127, 131, 139, 154, 164, 169, 173, 173, 184, 195, 203, 210, 211, 240, 241, 242, 246, 261, 261, 268, 273, 278, 293, 296, 314, 321, 329, 330, 349, 354, 360, 381, 382, 384, 405, 405, 416, 418, 433, 444, 448, 455, 467, 470, 487, 517, 522, 526, 558, 575, 585, 613, 628, 640, 647, 662, 672, 687, 811, 841, 844, 863, 902, 914], "ζ = 1": [55, 55, 87, 91, 97, 98, 115, 122, 129, 136, 141, 152, 166, 174, 177, 179, 182, 186, 204, 205, 224, 225, 235, 245, 249, 263, 268, 269, 277, 277, 282, 284, 310, 312, 323, 338, 348, 363, 374, 380, 384, 391, 393, 399, 414, 418, 431, 448, 450, 454, 463, 484, 494, 501, 526, 557, 559, 580, 583, 619, 625, 641, 658, 663, 670, 676, 786, 842, 852, 869, 911, 913]}, "(0, ζ, 0)": {"ζ = 0": [0, 0, 0, 63, 76, 100, 101, 132, 132, 132, 140, 168, 172, 176, 177, 181, 181, 193, 193, 204, 217, 226, 232, 249, 250, 256, 260, 261, 283, 285, 289, 295, 304, 327, 329, 336, 341, 344, 373, 376, 383, 395, 400, 417, 423, 424, 429, 433, 443, 444, 466, 479, 491, 506, 529, 562, 567, 567, 580, 594, 613, 626, 643, 651, 680, 693, 782, 832, 858, 869, 907, 913], "ζ = 1/2*": [33, 40, 65, 71, 86, 102, 102, 130, 132, 137, 139, 163, 167, 171, 176, 183, 185, 186, 202, 207, 221, 227, 227, 248, 251, 256, 264, 267, 275, 282, 290, 292, 307, 318, 328, 337, 344, 349, 375, 381, 382, 389, 404, 407, 415, 424, 426, 439, 441, 453, 472, 480, 497, 501, 527, 555, 557, 578, 582, 614, 615, 632, 645, 654, 680, 685, 784, 837, 857, 870, 910, 913], "ζ = 1": [55, 55, 87, 91, 97, 98, 115, 122, 129, 136, 141, 152, 166, 174, 177, 179, 182, 186, 204, 205, 224, 225, 235, 245, 249, 263, 268, 269, 277, 277, 282, 284, 310, 312, 323, 338, 348, 363, 374, 380, 384, 391, 393, 399, 414, 418, 431, 448, 450, 454, 463, 484, 494, 501, 526, 557, 559, 580, 583, 619, 625, 641, 658, 663, 670, 676, 786, 842, 852, 869, 911, 913]}, "(0, 0, ζ)": {"ζ = 0": [0, 0, 0, 63, 76, 100, 101, 129, 132, 132, 140, 166, 171, 176, 177, 177, 181, 193, 197, 198, 204, 219, 226, 249, 253, 257, 261, 283, 285, 289, 295, 295, 303, 324, 327, 329, 341, 355, 376, 383, 389, 400, 416, 417, 423, 424, 433, 434, 443, 450, 459, 466, 479, 491, 529, 532, 562, 580, 582, 612, 626, 635, 643, 651, 680, 693, 821, 832, 839, 865, 895, 913], "ζ = 1/4": [47, 49, 70, 77, 84, 86, 108, 115, 117, 140, 143, 150, 159, 165, 176, 186, 190, 196, 201, 209, 212, 221, 230, 251, 255, 258, 266, 273, 279, 287, 296, 305, 313, 321, 325, 328, 356, 364, 374, 375, 383, 395, 400, 405, 409, 414, 436, 439, 456, 462, 463, 480, 484, 491, 505, 515, 551, 576, 592, 599, 626, 636, 641, 654, 672, 689, 823, 830, 844, 861, 896, 909], "ζ = 1/2": [70, 70, 81, 81, 87, 87, 107, 107, 126, 126, 147, 147, 163, 163, 179, 179, 191, 191, 213, 213, 223, 223, 243, 243, 260, 260, 270, 270, 284, 284, 297, 297, 323, 323, 326, 326, 349, 349, 369, 369, 385, 385, 403, 403, 416, 416, 446, 446, 450, 450, 473, 473, 487, 487, 503, 503, 550, 550, 595, 595, 625, 625, 654, 654, 675, 675, 827, 827, 853, 853, 901, 901]}}, "density_of_states": {"bin_width_cm-1": 50, "percent_of_modes": [1, 7, 8, 9, 8, 10, 8, 7, 9, 6, 4, 4, 6, 4, 0, 0, 3, 3, 2]}, "mean_frequency_cm-1": 377, "mean_frequency_by_element_cm-1": {"Li": 270, "Ta": 176, "O": 466}, "debye_temperature_of_the_mean_frequency_K": 723, "widest_gap_cm-1": 87, "branch_groups": [{"branches": 66, "range_cm-1": [0, 695], "kinetic_energy_percent": {"O": 64, "Ta": 27}}, {"branches": 4, "range_cm-1": [782, 875], "kinetic_energy_percent": {"O": 97}}, {"branches": 2, "range_cm-1": [893, 915], "kinetic_energy_percent": {"O": 97}}], "zero_point_energy_meV_per_atom": 70.1, "vibrational_free_energy_meV_per_atom": {"50 K": 70, "100 K": 68, "200 K": 60, "298 K": 44, "600 K": -40, "1000 K": -206}, "vibrational_entropy_J_per_K_mol_atoms": {"50 K": 1.3, "100 K": 4.6, "200 K": 12.2, "298 K": 18.9, "600 K": 33.6, "1000 K": 45.7}, "isochoric_heat_capacity_J_per_K_mol_atoms": {"50 K": 2.7, "100 K": 7.4, "200 K": 14.7, "298 K": 18.6, "600 K": 22.9, "1000 K": 24.2}, "isochoric_specific_heat_at_298_K_J_per_g_K": 0.33, "mean_on_site_force_constant_N_per_m": {"Li": 33, "Ta": 526, "O": 244}, "rms_displacement_along_one_axis_at_298_K_Å": {"Li": 0.147, "Ta": 0.063, "O": 0.078}, "rms_displacement_along_one_axis_at_0_K_Å": {"Li": 0.1, "Ta": 0.028, "O": 0.054}, "rms_displacement_by_axis_at_298_K_Å": {"Li": {"a": 0.139, "b": 0.175, "c": 0.121}, "Ta": {"a": 0.064, "b": 0.062, "c": 0.063}, "O": {"a": 0.079, "b": 0.079, "c": 0.076}}}, "ground_state": {"method": "r²SCAN", "program": "dft", "energy_above_hull_meV_per_atom": 0, "magnetic_order": "none"}, "notes_on_the_results": {"notes": ["The optical frequencies at Γ are without the shift of the longitudinal modes, which takes none above the highest.", "The zone's boundary is listed only where a wave doubles the cell. The softest mode there has 85% of its kinetic energy on Ta and 14% on O.", "The remaining notes are on the crystal's structure and ground state.", "The crystal's relaxation moved far from the starting structure."]}, "run_times": {"this_property": ["r²SCAN single point (24 atoms, 48 k-points): 20 s on 4 vCPUs (AMD EPYC).", "r²SCAN single point, 239 runs: from 7 s (24 atoms, 48 k-points) to 62 s (96 atoms, 12 k-points) on 16 vCPUs, summing to 91 min.", "r²SCAN DFPT permittivity and Born charges with their ground state (24 atoms, 36 k-points, further k-points of its own for the field's response): 11 s on 16 vCPUs (AMD EPYC).", "phonopy, phonon spectrum and thermal properties from given force constants (24 atoms): 8 s on 4 vCPUs (AMD EPYC).", "phonopy, phonon density of states from given force constants (24 atoms): 3 s on 4 vCPUs (AMD EPYC).", "phonopy, phonon dispersion from given force constants (24 atoms): 2 s on 4 vCPUs (AMD EPYC).", "Together these used 24 vCPU-hours."]}}